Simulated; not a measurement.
{"formula": "RbAgPdF5", "space_group": "Imma", "property": "relaxed structure and formation energy", "method": {"name": "r²SCAN", "program": "dft", "known_error": "On oxides and halides in our tests, it missed measured formation enthalpies by 0.07 eV per atom and volumes by 1% on average. Its competing phases and elements may have used any of our builds. Put on one zero, their energies agreed within 0.13 meV per atom in nine of ten, but about one magnetic run in fifty ended in another state."}, "notes": ["A learned potential took the relaxation's first steps, and DFT finished it. No distortion of lower symmetry was looked for, except any that an order of spins or orbitals brings, so the crystal may be unstable against one.", "The hull is built from a list of measured and predicted phases of these elements, in the same method. Most of those were relaxed by a learned potential and then loosely by DFT, which in a few left the potential's cell as it was.", "In our tests the cohesive energies of 22 transition metals missed by 0.4 eV per atom on average, and a compound carries its elements' errors in proportion.", "The states at the Fermi level are averaged over about 0.1 eV.", "A label such as F1 counts that element's sites, in the structure's order.", "The formation energy is relative to bcc Rb, fcc Ag, fcc Pd (ferromagnetic in r²SCAN, unlike the real metal; the moments lower that metal by about 10 meV per Pd atom) and F₂ molecules.", "Our list of phases has no other structure of this formula, so none was compared.", "Without a U, r²SCAN can turn an insulating oxide or halide with moments into a metal.", "r²SCAN can give a metal moments that are too large, or that the real one lacks, and can choose the wrong order."], "values": {"formation_energy_eV_per_atom": -1.825, "energy_above_hull_meV_per_atom": 55, "cohesive_energy_eV_per_atom": 3.34, "band_gap_eV": 0.0, "states_at_fermi_level_per_eV_per_atom": 0.23, "unenhanced_sommerfeld_coefficient_mJ_per_K2_per_mol_of_atoms": 0.54, "density_g_per_cm3": 4.82, "volume_Å3_per_atom": 17.0, "magnetic_order": "ferromagnetic", "kind_of_order_is_decided_in_this_method": true, "net_moment_μB_per_formula_unit": 1.0, "dimensions_of_bonding": 3, "is_polar": false, "nearest_neighbours_Å": {"Pd–F": 1.95, "Ag–F": 2.12, "Rb–F": 2.9}, "neighbours": {"Rb": "10 F (4 at 2.90, 4 at 3.05 and 2 at 3.19 Å) [1 more F at 3.69 Å]", "Ag": "6 F (2 at 2.12 and 4 at 2.31 Å) [AgF₆ octahedron, angles 80 to 100°]", "Pd": "4 F at 1.95 Å [PdF₄ square]", "F1": "2 Ag at 2.12 Å (132° apart) and 2 Rb at 3.19 Å", "F2": "1 Pd at 1.95 Å, 1 Ag at 2.31 Å (Pd–F–Ag 121°) and 2 Rb at 2.90 and 3.05 Å"}, "shortest_distances_of_other_pairs_Å": {"Pd–Pd": 3.19, "Ag–Pd": 3.72, "Rb–Ag": 3.85, "Ag–Ag": 3.87}, "lowest_mixture_of_other_formulas": [{"formula": "Rb2PdF6", "space_group": "Fm-3m", "share_of_atoms": 0.562, "formation_energy_eV_per_atom": -2.34, "structure_is_from": "the Materials Project"}, {"formula": "Ag2PdF4", "space_group": "P2_1/c", "share_of_atoms": 0.438, "formation_energy_eV_per_atom": -1.288, "structure_is_by_analogy": true}], "energy_above_that_mixture_meV_per_atom": 55}, "structure": {"cell": {"a": 6.377, "b": 7.743, "c": 11.015}, "sites": [["Rb", "4e", 0, 0.25, 0.5863], ["Ag", "4a", 0, 0, 0], ["Pd", "4c", 0.25, 0.25, 0.25], ["F", "4e", 0, 0.25, 0.9212], ["F", "16j", 0.2225, 0.0726, 0.3749]], "relaxed_in": "r²SCAN", "before_relaxation": {"source": "a calculated one, made by putting other elements into a structure from the Materials Project or the Crystallography Open Database and relaxing it with the learned potential PET-OMat", "space_group": "Imma", "cell": {"a": 6.594, "b": 7.929, "c": 11.076}, "sites": [["Rb", "4e", 0, 0.25, 0.5889], ["Ag", "4a", 0, 0, 0], ["Pd", "4c", 0.25, 0.25, 0.25], ["F", "4e", 0, 0.25, 0.9288], ["F", "16j", 0.2258, 0.0737, 0.3748]]}}, "notes_on_the_results": {"notes": ["Through its 6 F, Ag shares corners with 2 Ag (Ag–F–Ag 132°) and 4 Pd. Through its 4 F, Pd shares corners with 4 Ag. That count leaves out Rb.", "It has no gap, as the valence and conduction bands overlap, by at least 0.34 eV."]}, "run_times": {"relaxation_and_ground_state": ["The learned potential PET-MAD, first guess at the structure, which DFT may not use (16 atoms): 10 s on 4 vCPUs (Intel Xeon).", "r²SCAN single point, 4 runs (16 atoms): from 12 s (72 k-points, light settings) to 23 s (72 k-points, spin-polarised, light settings) on 4 vCPUs, summing to 76 s.", "r²SCAN single point, 14 runs (spin-polarised): from 10 s (16 atoms, 72 k-points, light settings) to 63 s (16 atoms, 384 k-points) on 16 vCPUs, summing to 7.1 min.", "r²SCAN relaxation, 2 runs (16 atoms, spin-polarised, 7 steps): 24 s (144 k-points) and 56 s (384 k-points) on 16 vCPUs (AMD EPYC).", "r²SCAN single point (16 atoms, 384 k-points, spin-polarised): 4.7 min on 16 vCPUs (AMD EPYC).", "r²SCAN single point (32 atoms, 180 k-points, spin-polarised): 9.8 min on 32 vCPUs (Intel Xeon).", "r²SCAN single point with band energies, 4 runs (16 atoms, 384 k-points, spin-polarised): from 19 s (bands at 16 k-points) to 73 s (bands at 161 k-points) on 16 vCPUs, summing to 2.5 min.", "Together these used 9.5 vCPU-hours."]}}